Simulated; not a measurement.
{"formula": "FeSc4Cl5", "space_group": "P4_2/nnm", "property": "a calculation that gave no result", "of": {"calculation": "a calculation of field gradients", "settings": {"element": "Cl", "spin_orbit": false}}, "method": {"name": "a calculation of field gradients, for the crystal as relaxed in r²SCAN", "program": "dft"}, "notes": ["The remaining notes are on the crystal's structure and ground state.", "r²SCAN can choose the wrong magnetic order, or give one to a crystal that really has none."], "caution": "The crystal's structure or ground state is in some doubt; see the notes after the results.", "structure": {"origin_choice": 2, "cell": {"a": 10.599, "c": 15.393}, "sites": [["Fe", "8m", 0.1491, 0.8509, 0.1809], ["Sc", "8m", 0.1154, 0.8846, 0.3452], ["Sc", "8m", 0.1366, 0.8634, 0.0222], ["Sc", "16n", 0.0783, 0.1332, 0.8272], ["Cl", "8k", 0.1168, 0.1168, 0], ["Cl", "8m", 0.1073, 0.8927, 0.8388], ["Cl", "8m", 0.126, 0.874, 0.5182], ["Cl", "16n", 0.1284, 0.1462, 0.3365]], "relaxed_in": "r²SCAN", "starting_structure": "a calculated one from the Materials Project"}, "ground_state": {"method": "r²SCAN", "program": "dft", "energy_above_hull_meV_per_atom": 0, "magnetic_order": "antiferromagnetic", "kind_of_order_is_decided_in_this_method": false}, "notes_on_the_results": {"notes": ["The electrons settled in another state when they were calculated again.", "The remaining notes are on the crystal's structure and ground state.", "The magnetic order is undecided, since the lowest states are too close to rank with confidence.", "Without a U, the gap in r²SCAN of a compound with moments on an open d shell can be several times too narrow."]}, "run_times": {"this_calculation": ["r²SCAN single point with electric field gradients (80 atoms, 36 k-points, spin-polarised): 29 min on 16 vCPUs (Intel Xeon)."]}}